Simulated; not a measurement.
{"title": "A matched pair for the selective deposition of HfO₂: HfCp₂Cl₂, with no inhibitor, on Cu(111) and on Al₂O₃", "precursor": "HfCp₂Cl₂ [dichlorobis(cyclopentadienyl)hafnium]", "series": ["Selective deposition: each precursor, with no inhibitor, on two surfaces. The first is bare Cu(111), and the second is amorphous Al₂O₃ with 7.2 OH per nm²", "Selective deposition: HfCp₂Cl₂ [dichlorobis(cyclopentadienyl)hafnium], with no inhibitor, on two surfaces. The first is bare Cu(111), and the second is each member in turn"], "method": "Plane-wave PAW DFT, on periodic slabs. Learned potentials quenched any glass and proposed the poses and paths, and r²SCAN+rVV10 refined the lowest, so it gives the structures, bond lengths and charges. The other functionals' energies are single points on those structures, with hybrids only where the slab has a gap. A lower pose or path may exist, and only a few sorts of first reaction were searched.", "known_errors": "Such calculations failed our test of whether they predict a measured selectivity. A kinetic rule, which we fixed beforehand, turned their energies into a call of growth on one surface, on the other, or with no selectivity. It was right for 22 of 50 published cases (44%), where always saying “no selectivity” is right for 25. Of the 25 selective cases it got 6 and had 3 backwards, and it called 9 of the other 25 selective. Where all the functionals agreed it was right for 19 of 38. On 24 further cases it got 11, as does that same guess. This tests the slabs, the energies and that rule together, and says nothing of any one energy's accuracy. The simpler comparisons of rates that are given here weren't tested themselves, and neither they nor the methods' agreement should be read as a forecast of whether or where a film grows. Each surface is one small, ideal patch, which is taken to stay as it is. A rate is that of the most reactive site that was found, however scarce, so a face with few such sites can seem as reactive as one with many. Steps, grain boundaries, dirt, later reactions, the precursor's decomposition in the gas and the growth of nuclei are left out, so a ratio of first steps' rates isn't a film's selectivity. This method's transition states missed our check against measurements: r²SCAN+rVV10 put 18 of 19, mostly of small molecules on silicon and metals, lower against the gas than experiments do, and was off by 0.38 eV on average (76% of their mean size, or 3.7 decades in a rate at 250 °C), and rev-vdW-DF2 by 0.30 eV (59%). A second check judged r²SCAN+rVV10's mean errors by pass marks that we fixed beforehand. Its measurements are mostly of small molecules, and its desorptions mostly of weakly bound ones, near 200 K. The 55 free-energy barriers to desorption from metals were 22% off, mostly too high, which passes, but is no better than guessing one value for all (rev-vdW-DF2 was 30% off, mostly too low, and misses). Without Au and Ag r²SCAN+rVV10's error is 32%, which would miss. The 31 on bare oxides and graphite were 18% off, which passes (rev-vdW-DF2 was 29% off, and misses). The 20 prefactors of desorption were 1.5 decades off, mostly too high, which only just passes, but is no better than guessing one value for all. The 16 free-energy barriers to a first reaction on metals were 26% off, mostly too low, which misses (rev-vdW-DF2 was 26% off, mostly too low, and misses). The 14 free-energy barriers to a layer's decomposition on metals were 51% off, mostly too high, which misses, and is no better than guessing one value for all (rev-vdW-DF2 was 50% off, and misses). The worst was four times too high, in a perfect layer that left its fragments no free site, and 3 more layers gave no value. The 10 chances that a precursor reacts at a collision were 4.2 decades off, too high in 8, which misses, and is no better than guessing one value for all (rev-vdW-DF2 was 4.0 decades off, too high in 8, and misses). About half of those references are our estimates from the dose that saturates a face, whereas the calculation is for its best site. The 12 chances that H₂ or CH₄ reacts at a collision with a metal were 1.6 decades off, too high in 12, which passes (rev-vdW-DF2 was 1.0 decades off, too high in 10, and passes). The 43 full layers' densities were 27% off, which misses. On metals the outcome was right for 42 of 43 molecules that react on heating, and 18 of 27 that leave whole, which misses. Another 5 of its slowest cases hadn't ended. No rate was checked for a precursor of Mo, Ru or Hf, on a native oxide, or for any precursor on a layer. The Al₂O₃ slab isn't in its lowest form. The values here count from the slab as it was prepared, unless they say otherwise.", "definitions": "Energies are electronic ones, in eV, with no zero-point term. A binding energy, a top and a reaction energy count from the surface and the molecule apart, and are negative where they lie lower. A reaction's top is its highest saddle, or what stands in for one, and its products may lie higher still. Its barrier is that top above the whole molecule's bound state, as it's given. No barrier was searched between that state and the gas or a path's start, so the desorption barrier is taken as the binding's size. A reaction's values are those of the site where its path was followed, and its product may lie lower at another. A table of the fastest reaction's rates takes each method's own fastest at each temperature. A star marks what is bound to the surface, and ·H a molecule or ligand that has taken up a hydrogen.", "rates": {"about": "Rates are by transition-state theory, from each named method's energies on r²SCAN+rVV10's structures, with a value for each temperature. The spread is the range of the methods' logarithms. rev-vdW-DF2 and optB88-vdW are close kin, so their agreement shows little. Gases are ideal, with their translation, rigid rotation, symmetry number and spin. Calculated vibrations are r²SCAN+rVV10's harmonic ones, of the whole molecule and of the surface's light atoms that it engages. A small imaginary one counts as real, and any under 50 cm⁻¹ is raised to that. Estimated vibrations come from a rule of ours, which turns a gas's rigid motions into soft vibrations and is fitted to calculated ones, so their prefactors are only typical ones. On 919 calculated states, most of them outside that fit, it misses the free energy's thermal part by 12% on average (about 13-fold in a rate at 280 °C), and by far more with bulky ligands, so it's shifted to match a like calculated state where there is one. Every site is taken to cover 0.2 nm², to match the calculated one, to ignore its neighbours and to trap each molecule that strikes it while it's empty. Desorption follows from that by detailed balance. “At once” marks a constant over kT/h, about 10¹³ s⁻¹, where this theory fails and no spread is given. A reaction's rate is how fast an unreacted site is converted for good, if that were its only reaction. A product can fall back until its by-product leaves, or until a further step uses it up, which is assumed to take a second. Only the time that a site spends unreacted is counted, so a rate can exceed that step's. An H atom that splits off an arriving molecule on a metal is assumed not to return. The rate includes the wait for a molecule, so it can't exceed the collisions, and methods that all reach that limit may still differ on the barrier. Tunnelling, other conformers and a weakly bound molecule's free gliding are left out, so the spread isn't the whole error. These are single steps on an ideal face, and not rates of growth.", "celsius": [150, 250, 350], "pressures_Pa": {"precursor": 10}}, "surfaces": {"Cu(111)": {"is": "bare Cu(111)", "work_function_eV": {"r²SCAN+rVV10": 4.93}}, "Al₂O₃": {"is": "amorphous Al₂O₃ with 7.2 OH per nm²", "note": "This is one patch of 1.1 nm² of one glass, whose sites differ from each other and from other patches'.", "slab's_band_edges_from_the_vacuum_eV": {"r²SCAN+rVV10": {"highest_filled": -6.72, "lowest_empty": -2.14}, "HSE06-D3(BJ)": {"highest_filled": -7.6, "lowest_empty": -1.92}}}}, "precursor_on_the_clean_surfaces": {"Cu(111)": {"cell": "0.88 nm², 64 atoms before the gas, 4×4 k-points and 510 eV", "whole_molecule": {"held_by": "1 bond between its Cl and the face's Cu", "shortest_distances_Å": {"its Cl to the face's Cu": 2.51}, "bader_charge_of_the_bound_molecule_e": -0.02, "binding_energy_eV": {"r²SCAN+rVV10": -1.0, "rev-vdW-DF2": -0.75, "optB88-vdW": -0.94, "spread": "0.25 eV (25%)"}, "vibrations": "calculated", "desorption": {"log10_prefactor_per_second_at_250_C": 17.2, "log10_rate_constant_per_second": {"r²SCAN+rVV10": [6.4, 8.5, 9.9], "rev-vdW-DF2": [9.3, 10.9, 11.9], "optB88-vdW": [7.2, 9.1, 10.4], "spread": [2.9, 2.4, 2.0]}}}, "fastest_reaction_by_r²SCAN+rVV10_at_250_C": {"equation": "HfCp₂Cl₂ → C₁₀H₉Cl₂Hf* + H*, by C–H scission", "doubts": ["Some of these results are doubtful; see the notes after them."], "sort": "scission of one of its C–H bonds", "lengths_at_its_top_Å": {"C–H, parting": 1.64}, "bader_charge_of_the_gas's_atoms_at_its_end_e": -0.86, "barrier_eV": {"r²SCAN+rVV10": 1.09, "rev-vdW-DF2": 1.4, "optB88-vdW": 1.6, "spread": "0.51 eV (47%)"}, "vibrations": "calculated", "log10_prefactor_per_second_at_250_C": 12.1, "notes_on_the_results": {"doubts": ["By r²SCAN+rVV10 at 250 °C its H could return within a second, so its rate holds only if that H is carried off."]}}, "other_reactions": [{"equation": "HfCp₂Cl₂ → Hf(C₅H₅)₂Cl* + Cl*", "notes_on_the_results": {"doubts": ["At 250 °C its product mostly falls back."]}}, {"equation": "HfCp₂Cl₂ → Hf(C₅H₅)Cl₂* + C₅H₅*", "doubts": ["Some of these results are doubtful; see the notes after them."], "notes_on_the_results": {"doubts": ["At 250 °C its product mostly falls back.", "A stretch of its way has no located saddle, and a higher one may lie there.", "One of its bonds parts where no saddle was located, so its saddle is that of another stage.", "On its path the molecule comes near its periodic image, so the values include that contact."]}}]}, "Al₂O₃": {"cell": "1.11 nm², 111 atoms before the gas, 1×1 k-points and 540 eV", "whole_molecule": {"held_by": "1 bond between its Hf and the face's O and 4 hydrogen bonds between its Cl and the face's H", "shortest_distances_Å": {"its Hf to the face's O": 2.14, "its Cl to the face's H": 2.14}, "its_most_stretched_bond": "Hf–Cl, by 12%", "bader_charge_of_the_bound_molecule_e": -0.03, "binding_energy_eV": {"r²SCAN+rVV10": -1.39, "rev-vdW-DF2": -1.19, "optB88-vdW": -1.5, "HSE06-D3(BJ)": -1.52, "ωB97M-V": -1.53, "spread": "0.34 eV (24%)"}, "vibrations": "calculated"}, "fastest_reaction_by_r²SCAN+rVV10_at_250_C": {"equation": "O–H* + HfCp₂Cl₂ → O–Hf(C₅H₅)₂Cl* + HCl", "sort": "exchange of its Cl with the face's O–H", "vibrations": "calculated and estimated", "notes_on_the_results": {"doubts": ["Its energy rises all the way to its products, with no transition state."]}}, "other_reactions": [{"equation": "HfCp₂Cl₂ → Hf(C₅H₅)₂Cl* + Cl*", "notes_on_the_results": {"doubts": ["At 250 °C its product mostly falls back."]}}, {"equation": "O–H* + HfCp₂Cl₂ → O–Hf(C₅H₅)Cl₂* + CpH"}]}}, "comparison": {"about": "These are calculated steps on ideal slabs, and no forecast of whether or where a film grows, even where the methods agree. A rule that we built on such steps called 22 of 50 published cases of selective deposition rightly (44%), where always saying “no selectivity” gets 25. What follows comes from the same states as the rates above. The precursor's uptake is how often an empty site gains it for at least a second. Where the bound molecule stays that long, every collision is assumed to count, less any that a calculated saddle before that state turns back. Otherwise it's the collisions times the chance of its likeliest reaction that leaves its central atom there. It has a range where a product can fall back or carry that atom off, or where the whole molecule, if it ignored its neighbours, would fill most sites but leaves within a second, as the further step that uses that state up takes a second or no time. Where r²SCAN+rVV10 has a by-product leave within that second, its calculated exit is the further step, and gives no range.", "log10_of_the_precursor's_uptake_on_Cu(111)_over_that_on_Al₂O₃": {"r²SCAN+rVV10": ["-3.1 to 0.0", "-5.4 to 0.0", "-5.3 to -0.3"], "rev-vdW-DF2": ["-10.2 to -3.3", "-10.7 to -3.7", "-9.8 to -3.8"], "optB88-vdW": ["-9.2 to -2.0", "-10.7 to -2.6", "-9.9 to -3.0"], "spread": [7.1, 5.3, 4.6]}, "at_250_C": "By r²SCAN+rVV10, on Cu(111) the precursor is taken up by reacting (HfCp₂Cl₂ → C₁₀H₉Cl₂Hf* + H*, by C–H scission), at about 10^-1 s⁻¹, or at about 10^4 s⁻¹ if the product of another path (HfCp₂Cl₂ → Hf(C₅H₅)₂Cl* + Cl*), which can fall back, is used up at once. On Cu(111) that holds only if the H that it loses doesn't return, which is unlikely unless it reacts further, as the step is uphill in free energy even with that H gone as H₂. On Al₂O₃ the precursor is taken up by reacting (O–H* + HfCp₂Cl₂ → O–Hf(C₅H₅)₂Cl* + HCl), at about 10^4 s⁻¹. Its calculated uptake is left undecided between the two by r²SCAN+rVV10, but at least tenfold faster on Al₂O₃ by rev-vdW-DF2 and optB88-vdW."}, "run_times": {"about": "Measured hours of all the calculations that this pair draws on, most of which other records share. A card is a GPU.", "programs": ["dft", "dft", "PET-MAD-S 1.6.0", "simple-dftd3 1.7"], "r²SCAN+rVV10": {"core_hours": 857.68}, "rev-vdW-DF2": {"core_hours": 33.99}, "optB88-vdW": {"core_hours": 31.41}, "HSE06-D3(BJ)": {"core_hours": 18.27, "card_hours": 0.01}, "ωB97M-V": {"core_hours": 46.57, "card_hours": 0.01}, "searches, and other runs": {"core_hours": 319.79, "card_hours": 0.13}}}